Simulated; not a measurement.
{"formula": "MgNb4VO12", "space_group": "P1", "property": "refractive index and optical absorption", "method": {"name": "r²SCAN+U by independent particles, moved to HSE06's gap, without excitons, local fields, phonons or spin–orbit coupling", "program": "dft", "known_error": "We have no test on magnets, and in our tests on 54 other crystals with direct gaps over 1.2 eV, it missed the refractive index measured below the gap by 3% on average."}, "notes": ["In a magnet one shift for all transitions is crude, and those within an ion's own shell, which colour many such crystals, are missing.", "HSE06 can hold up moments and open a false gap in a compound that is really a metal, as many with one d electron or a mixed valence are.", "The onsets share the error of HSE06's gap. In our tests on seven magnetic oxides of Ti or V, HSE06's gap was 0.9 to 2.2 eV wider than the measured one.", "The remaining notes are on the crystal's structure and ground state.", "In our tests on oxides, the gap in r²SCAN with a U missed measured ones by 0.5 eV on average, and was about as often too wide as too narrow.", "r²SCAN+U can choose the wrong magnetic order, or give one to a crystal that really has none."], "caution": "The crystal's structure or ground state is in some doubt; see the notes after the results.", "structure": {"cell": {"a": 5.203, "b": 5.625, "c": 7.553, "alpha": 84.74, "beta": 89.67, "gamma": 90.06}, "sites": [["Mg", "1a", 0.0003, 0.001, 0.0002], ["Nb", "1a", 0.0161, 0.5712, 0.2968], ["Nb", "1a", 0.4916, 0.0929, 0.7801], ["Nb", "1a", 0.5098, 0.0942, 0.2811], ["Nb", "1a", 0.9879, 0.5695, 0.7992], ["V", "1a", 0.997, 0.993, 0.4924], ["O", "1a", 0.1013, 0.6374, 0.5546], ["O", "1a", 0.1804, 0.2953, 0.8732], ["O", "1a", 0.1793, 0.9404, 0.2443], ["O", "1a", 0.2879, 0.8354, 0.864], ["O", "1a", 0.3136, 0.419, 0.2521], ["O", "1a", 0.3647, 0.1152, 0.5485], ["O", "1a", 0.6379, 0.1095, 0.0495], ["O", "1a", 0.6882, 0.4198, 0.7564], ["O", "1a", 0.7031, 0.827, 0.3657], ["O", "1a", 0.8154, 0.9354, 0.7471], ["O", "1a", 0.815, 0.2977, 0.3666], ["O", "1a", 0.906, 0.6419, 0.0547]], "relaxed_in": "r²SCAN+U (U = 1 eV on V)", "starting_structure": "a calculated one from the Materials Project"}, "values": {"refractive_index_at_long_wavelengths": 2.35, "electronic_permittivity": 5.53, "refractive_index_at_589_nm": 2.57, "refractive_index_at_589_nm_by_polarisation": {"at 15° from c": 2.52, "at 23° from a": 2.53, "at 20° from b": 2.66}, "birefringence_at_long_wavelengths": 0.111, "birefringence_at_589_nm": 0.139, "abbe_number": null, "onset_of_direct_absorption_at_1_per_μm_eV": 1.76, "onset_above_band_gap_eV": 0.07, "onset_of_direct_absorption_at_10_per_μm_eV": 2.02, "direct_absorption_at_589_nm_per_μm": 12, "efficiency_of_an_ideal_solar_cell_0.5_μm_thick_by_direct_absorption_percent": 26.9}, "ground_state": {"method": "r²SCAN+U", "program": "dft", "energy_above_hull_meV_per_atom": 76, "magnetic_order": "antiferromagnetic"}, "notes_on_the_results": {"notes": ["Every transition is moved up by 0.63 eV, which makes the least direct gap 1.72 eV, as in HSE06. The band gap in HSE06 is 1.69 eV, and without phonons nothing is absorbed between the two. The calculated cell, of 36 atoms, is nearly 4 copies of a smaller one, whose bands it folds together, so the least direct gap here may be an indirect gap of that smaller cell.", "The transition across r²SCAN+U's least direct gap is weak: its Kane energy 2|p|²/m is 0.02 eV, as a mean over polarisations. No transition at that point up to 3.0 eV higher has a mean Kane energy of 1 eV.", "The polarisations' onsets lie close together: their spread, from where one reaches 1 per μm to where all do, is 0.05 eV.", "Up to 9 eV, the mean ε₂, smoothed by 0.1 eV, has peaks of 2.8 at 2.2 eV and 8.4 at 5.9 eV.", "Light of 589 nm lies above the direct gap, so the index there is the real part of a complex one, which we haven't tested and which can change fast with the wavelength. The mean index doesn't rise from 656 nm to 486, where it is 2.78 and 2.16, so it has no Abbe number.", "Sunlight (AM1.5G) offers 22.7 mA/cm² above the band gap of 1.69 eV, of which a film 500 nm thick on a mirror, with no reflection at its front, absorbs 21.0. With only the radiative loss of a perfect absorber with that gap, a film's efficiency would be 26.9%.", "The remaining notes are on the crystal's structure and ground state.", "Another structure of this formula, one from the Materials Project in space group P1 too but with its atoms arranged differently, lies 11 meV per atom below the crystal."]}, "run_times": {"this_property": ["HSE06 single point with band energies (36 atoms, 3×3×3 k-mesh, bands at 9 k-points, spin-polarised): 2.1 min on 32 vCPUs (AMD EPYC).", "r²SCAN+U single point with independent-particle optics (36 atoms, 96 k-points, 296 bands, k·p interpolation between the k-points, spin-polarised): 7.2 min on 16 vCPUs (Intel Xeon).", "r²SCAN+U single point with independent-particle optics (36 atoms, 96 k-points, 1 k-point for the optics, 95 empty bands, spin-polarised): 3.6 min on 16 vCPUs (AMD EPYC).", "Together these used 4.0 vCPU-hours."]}}